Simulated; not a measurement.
{"formula": "La10Bi3Te3", "space_group": "P-62m", "property": "Bader charges", "method": {"name": "r²SCAN+rVV10, with Bader's analysis of the density", "program": "our DFT code", "known_error": "In our tests on over 100 crystals, our DFT code's and VASP's mean charges of an element differed by 0.01 e in the median, and by about 0.3 e at most, in perchlorates, where our DFT code's match a calculation with all the electrons."}, "notes": ["Sites are numbered by element in the order of the structure's list, and are given only where an element's atoms differ by 0.05 e or more.", "A Bader charge is not an oxidation state: in a salt it's usually smaller, and in an alloy it also counts how the atoms share the space.", "Our own script averages the atoms' charges, and gives any maximum of the density on a bond between two like atoms of a non-metal or metalloid to those atoms.", "Electrons between the atoms, as in an electride, count as an atom's unless the density has a maximum there.", "The values leave out spin–orbit coupling."], "structure": {"cell": {"a": 9.613, "c": 6.589}, "sites": [["La", "3f", 0.257, 0, 0], ["La", "3g", 0.743, 0, 0.5], ["La", "4h", "1/3", "2/3", 0.2516], ["Bi", "3f", 0.6159, 0, 0], ["Te", "3g", 0.3815, 0, 0.5]], "relaxed_in": "r²SCAN+rVV10", "starting_structure": "a calculated one from the Alexandria database"}, "values": {"mean_charges_e": {"La": 0.96, "Bi": -1.68, "Te": -1.51}, "charges_of_unlike_sites_e": {"La1": 1.09, "La2": 0.92, "La3": 0.88}, "mean_basin_volumes_Å3": {"La": 29.2, "Bi": 40.3, "Te": 38.2}}, "ground_state": {"method": "r²SCAN+rVV10", "program": "our DFT code", "energy_above_hull_meV_per_atom": 35, "magnetic_order": "none"}, "run_times": {"this_property": ["Our DFT code, r²SCAN+rVV10 single point with Bader charges (16 atoms, 200 k-points): 28 s on 16 vCPUs (AMD EPYC)."]}}